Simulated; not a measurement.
{"formula": "Mg2Pd8Sb", "space_group": "C2/m", "property": "plasma frequency and Fermi velocity", "method": {"name": "r²SCAN", "program": "The DFT code and BoltzTraP2 26.3.1", "known_error": "In our tests on 28 metals, its plasma frequencies missed the measured ones by 13% in the median and were mostly too high, most of all in the magnets Fe and FeSn, at 1.7 and 2.6 times the measured."}, "notes": ["The sums over the Fermi surface are at 300 K, without spin–orbit coupling. The plasma frequency is Drude's, unscreened. All electrons are taken to have one mean free path λ, which isn't calculated. Correlations that make electrons heavier are left out."], "caution": "Some of these results are doubtful; see the notes after them.", "values": {"plasma_frequency_eV": 4.25, "rms_fermi_velocity_1e5_m_per_s": 5.39, "resistivity_times_mean_free_path_1e-16_ohm_m2": 16.1, "lowest_plasma_frequency_eV": 3.66, "highest_plasma_frequency_eV": 4.94, "resistivity_times_mean_free_path_along_best_axis_1e-16_ohm_m2": 12.5, "resistivity_times_mean_free_path_along_worst_axis_1e-16_ohm_m2": 19.2}, "structure": {"cell": {"a": 14.161, "b": 4.13, "c": 6.075, "beta": 104.04}, "sites": [["Mg", "4i", 0.281, 0, 0.3459], ["Pd", "4i", 0.0942, 0, 0.4554], ["Pd", "4i", 0.1764, 0, 0.9158], ["Pd", "4i", 0.3492, 0, 0.7963], ["Pd", "4i", 0.4603, 0, 0.2656], ["Sb", "2a", 0, 0, 0]], "relaxed_in": "r²SCAN", "starting_structure": "a calculated one from the Alexandria database"}, "ground_state": {"method": "r²SCAN", "program": "dft", "energy_above_hull_meV_per_atom": 25, "magnetic_order": "none"}, "notes_on_the_results": {"notes": ["The plasma frequency is 4.94 eV at 11° from c, 4.05 at 11° from the normal to the bc plane and 3.66 along b, with a root mean square of 4.25. On their own k-mesh, these sums have 0.37 states per eV and atom at the Fermi level.", "The resistivity times λ is 12.5 × 10⁻¹⁶ Ω m² at 7° from c, 18.3 at 7° from the normal to the bc plane and 19.2 along b, with a harmonic mean of 16.1.", "A check of the slopes at some points suggests that the interpolation makes the plasma frequency about 6% too low."]}, "run_times": {"this_property": ["r²SCAN single point with band energies, 18 runs (11 atoms, 280 k-points): from 14 s (bands at 128 k-points) to 38 s (bands at 932 k-points) on 16 vCPUs (AMD EPYC), summing to 7.8 min.", "BoltzTraP2, band interpolation and Boltzmann transport, 4 runs (11 atoms, 6 bands): from 7 s (128 irreducible k-points) to 57 s (2,731 irreducible k-points) on 4 vCPUs (AMD EPYC), summing to 83 s.", "BoltzTraP2, band interpolation and Boltzmann transport (11 atoms, 6 bands, 7,454 irreducible k-points): 2.6 min on 32 vCPUs (AMD EPYC).", "Together these used 3.6 vCPU-hours."]}}